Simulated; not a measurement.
{"formula": "CoPd2", "space_group": "C2/m", "property": "Bader charges", "method": {"name": "r²SCAN, with Bader's analysis of the density", "program": "our DFT code", "known_error": "In our tests on over 100 crystals, our DFT code's and VASP's mean charges of an element differed by 0.01 e in the median, and by about 0.3 e at most, in perchlorates, where our DFT code's match a calculation with all the electrons."}, "notes": ["A Bader charge is not an oxidation state: in a salt it's usually smaller, and in an alloy it also counts how the atoms share the space.", "Our own script averages the atoms' charges, and gives any maximum of the density on a bond between two like atoms of a non-metal or metalloid to those atoms.", "Electrons between the atoms, as in an electride, count as an atom's unless the density has a maximum there.", "The remaining notes are on the crystal's structure and ground state.", "r²SCAN puts the magnetic metals Cr, Fe and Co too low in energy beside many of their compounds, so one that has been made can seem unstable, most of all where that element is among its competing phases.", "r²SCAN can give a metal moments that are too large, or that the real one lacks, and can choose the wrong order."], "caution": "The crystal's structure or ground state is in some doubt; see the notes after the results.", "values": {"mean_charges_e": {"Co": 0.41, "Pd": -0.21}, "mean_basin_volumes_Å3": {"Co": 10.6, "Pd": 15.5}}, "structure": {"cell": {"a": 10.216, "b": 2.736, "c": 6.204, "beta": 106.54}, "sites": [["Co", "4i", 0.1592, 0, 0.0309], ["Pd", "4i", 0.1846, 0, 0.6347], ["Pd", "4i", 0.4736, 0, 0.741]], "relaxed_in": "r²SCAN", "starting_structure": "a calculated one from the Alexandria database"}, "ground_state": {"method": "r²SCAN", "program": "our DFT code", "energy_above_hull_meV_per_atom": 30, "magnetic_order": "ferromagnetic"}, "notes_on_the_results": {"notes": ["The remaining notes are on the crystal's structure and ground state.", "The crystal lies 30 meV per atom above another structure of this formula, one from Alexandria in space group I4/mmm."]}, "run_times": {"this_property": ["Our DFT code, r²SCAN single point with Bader charges (6 atoms, 1,280 k-points, spin-polarised): 80 s on 16 vCPUs (AMD EPYC)."]}}